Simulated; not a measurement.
{"formula": "Pt6InGe", "space_group": "P4/mmm", "property": "relaxed structure and formation energy", "method": {"name": "r²SCAN", "program": "our DFT code", "known_error": "On alloys and other crystals with few anions or none in our tests, it missed measured formation enthalpies by 0.05 eV per atom and volumes by 1.5% on average. Its competing phases and elements may have used any of our builds. Put on one zero, their energies agreed within 0.13 meV per atom in nine of ten, but about one magnetic run in fifty ended in another state."}, "notes": ["A learned potential took the relaxation's first steps, and DFT finished it. No distortion of lower symmetry was looked for, except any that an order of spins or orbitals brings, so the crystal may be unstable against one.", "The values with spin–orbit coupling rest on a further run, with no atom moved. All the others leave it out. In our tests on six compounds, our DFT code and VASP differed by 0.01 eV per atom on average in the coupling's effect on the formation energy.", "The hull is built from a list of measured and predicted phases of these elements, in the same method. Most of those were relaxed by a learned potential and then loosely by DFT, which in a few left the potential's cell as it was.", "In our tests the cohesive energies of 22 transition metals missed by 0.4 eV per atom on average, and a compound carries its elements' errors in proportion.", "The states at the Fermi level are averaged over about 0.1 eV.", "A label such as Pt1 counts that element's sites, in the structure's order.", "The formation energy is relative to fcc Pt, tetragonal In and diamond Ge."], "values": {"formation_energy_eV_per_atom": -0.346, "energy_above_hull_meV_per_atom": 48, "cohesive_energy_eV_per_atom": 5.39, "band_gap_eV": 0.0, "states_at_fermi_level_per_eV_per_atom": 0.5, "unenhanced_sommerfeld_coefficient_mJ_per_K2_per_mol_of_atoms": 1.19, "density_g_per_cm3": 17.99, "volume_Å3_per_atom": 15.66, "magnetic_order": "none", "formation_energy_with_spin_orbit_eV_per_atom": -0.314, "band_gap_with_spin_orbit_eV": 0.0, "states_at_fermi_level_with_spin_orbit_per_eV_per_atom": 0.43, "dimensions_of_bonding": 3, "is_polar": false, "nearest_neighbours_Å": {"Pt–Ge": 2.76, "Pt–Pt": 2.76, "Pt–In": 2.81}, "neighbours": {"Pt1": "4 In at 2.81 Å and 8 Pt at 2.85 Å [cuboctahedron]", "Pt2": "8 Pt at 2.76 Å and 4 Ge at 2.81 Å [cuboctahedron]", "Pt3": "8 Pt (2 at 2.76, 4 at 2.81 and 2 at 2.85 Å), 2 Ge at 2.76 Å and 2 In at 2.85 Å [cuboctahedron]", "In": "12 Pt (4 at 2.81 and 8 at 2.85 Å) [cuboctahedron]", "Ge": "12 Pt (8 at 2.76 and 4 at 2.81 Å) [cuboctahedron]"}, "shortest_distances_of_other_pairs_Å": {"In–Ge": 3.97, "In–In": 3.97, "Ge–Ge": 3.97}, "lowest_mixture_of_other_formulas": [{"formula": "Pt5InGe", "space_group": "P4/mmm", "share_of_atoms": 0.875, "formation_energy_eV_per_atom": -0.451, "structure_is_by_analogy": true}, {"formula": "Pt", "share_of_atoms": 0.125}], "energy_above_that_mixture_meV_per_atom": 48}, "structure": {"cell": {"a": 3.974, "c": 7.937}, "sites": [["Pt", "1a", 0, 0, 0], ["Pt", "1b", 0, 0, 0.5], ["Pt", "4i", 0, 0.5, 0.2579], ["In", "1c", 0.5, 0.5, 0], ["Ge", "1d", 0.5, 0.5, 0.5]], "relaxed_in": "r²SCAN", "before_relaxation": {"source": "a calculated one from the Alexandria database", "space_group": "P4/mmm", "cell": {"a": 4.009, "c": 8.011}, "sites": [["Pt", "1a", 0, 0, 0], ["Pt", "1b", 0, 0, 0.5], ["Pt", "4i", 0, 0.5, 0.2578], ["In", "1c", 0.5, 0.5, 0], ["Ge", "1d", 0.5, 0.5, 0.5]]}}, "notes_on_the_results": {"notes": ["Another structure of this formula, one built by analogy with a form of Pt₆GaGe, in space group I-42m, lies 7 meV per atom below the crystal. That structure has a formation energy of −0.353 eV per atom and 15.8 Å³ per atom, and is listed with 8 atoms in its primitive cell. On its own mesh of k-points, that structure's gap is zero in r²SCAN.", "No lower state came from starting with parallel spins."]}, "run_times": {"relaxation_and_ground_state": ["The learned potential PET-MAD, first guess at the structure, which DFT may not use (8 atoms): 11 s on 4 vCPUs (Intel Xeon).", "Our DFT code, r²SCAN single point, 5 runs (8 atoms): from 8 s (294 k-points, light settings) to 15 s (810 k-points) on 4 vCPUs (AMD EPYC), summing to 56 s.", "Our DFT code, r²SCAN relaxation (8 atoms, 294 k-points, 5 steps): 15 s on 4 vCPUs (AMD EPYC).", "Our DFT code, r²SCAN single point with band energies (8 atoms, 384 k-points, bands at 178 k-points): 20 s on 4 vCPUs (AMD EPYC).", "Our DFT code, r²SCAN single point with density of states (8 atoms, 144 k-points, 1,152-point k-mesh for the density of states): 16 s on 4 vCPUs (AMD EPYC).", "Our DFT code, r²SCAN+SOC single point with density of states (8 atoms, 144 k-points, 1,152-point k-mesh for the density of states): 18 s on 16 vCPUs (AMD EPYC).", "Together these used 13 vCPU-minutes."]}}